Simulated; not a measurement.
{"formula": "Mg2ScTaO6", "space_group": "R3", "property": "elastic stiffness", "method": {"name": "r²SCAN, from the stresses under strains of about 1% with the atoms relaxed, at 0 K", "program": "dft", "known_error": "In our tests of r²SCAN on semiconductors and insulators without moments, the bulk modulus was typically 6% from the measured one (167 crystals), and the shear modulus 4%, mostly too high (57)."}, "notes": ["The constants are the independent ones, in Voigt's notation, with x along a and y in the plane of a and b.", "The first three moduli are a polycrystal's, as Hill's means of Reuss's and Voigt's bounds, and they give the sound speeds and the Debye temperature. The hydrostatic bulk modulus is a single crystal's, in the limit of zero pressure. The minimum conductivity is Cahill's estimate of what vibrations alone would carry in the same solid fully disordered, at high temperature, and isn't the crystal's.", "An elastically stable crystal can still have unstable vibrations.", "The values leave out spin–orbit coupling.", "The remaining notes are on the crystal's structure and ground state.", "In a wide-gap oxide of Ti, V, Nb, Ta, Mo or W, the gap in r²SCAN is typically 0 to 15% below the measured edge of absorption, by our tests.", "With spin–orbit coupling a gap in r²SCAN is usually too narrow, so it needn't be nearer the real one than the gap without."], "structure": {"cell": {"a": 5.201, "c": 14.052}, "sites": [["Mg", "3a", 0, 0, 0], ["Mg", "3a", 0, 0, 0.499], ["Sc", "3a", 0, 0, 0.7123], ["Ta", "3a", 0, 0, 0.2074], ["O", "9b", 0.0327, 0.3444, 0.2715], ["O", "9b", 0.0408, 0.6709, 0.7756]], "relaxed_in": "r²SCAN", "starting_structure": "a calculated one from the Alexandria database"}, "values": {"bulk_modulus_GPa": 173, "shear_modulus_GPa": 94.5, "young_modulus_GPa": 240, "poisson_ratio": 0.27, "elastically_stable": true, "elastic_constants_GPa": {"C11": 314, "C12": 126, "C13": 101, "C33": 281, "C44": 94.3, "C14": 8.1, "C15": -6.8}, "density_g_per_cm3": 5.61, "hydrostatic_bulk_modulus_GPa": 173, "bulk_modulus_bounds_GPa": [173, 174], "shear_modulus_bounds_GPa": [94.0, 95.1], "universal_anisotropy_index": 0.07, "bulk_over_shear_modulus": 1.83, "young_moduli_along_x_y_z_GPa": [246, 246, 235], "linear_compressibilities_along_x_y_z_per_TPa": [1.74, 1.74, 2.3], "longitudinal_sound_speed_km_per_s": 7.31, "transverse_sound_speed_km_per_s": 4.11, "mean_sound_speed_km_per_s": 4.57, "debye_temperature_K": 612, "minimum_lattice_thermal_conductivity_W_per_m_K": 1.7}, "ground_state": {"method": "r²SCAN", "program": "dft", "energy_above_hull_meV_per_atom": 15, "magnetic_order": "none"}, "run_times": {"this_property": ["r²SCAN relaxation in a fixed cell for the elastic constants, 4 runs (10 atoms, 196 k-points, 5 steps): 19 to 22 s each on 16 vCPUs (AMD EPYC), summing to 82 s."]}}